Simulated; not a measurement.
{"property": "XPS core-level shifts at a defect", "host": "β-Ga₂O₃", "formula": "Ga2O3", "space_group": "C2/m", "defect": "an interstitial H", "symbol": "H_i(+1)", "charge": 1, "series": ["Core-level shifts of the host's atoms around an interstitial guest in β-Ga₂O₃"], "method": "Every value is calculated by DFT, and not measured, in the plane-wave PAW program VASP 6.6.1. The cell has 170 sites, on a lattice from r²SCAN in our DFT code, with one mean-value k-point, a cutoff of 410 eV, a finer grid for the density than usual and the PAW files Ga_d_GW, H and O. The start is the lowest state of this charge in an earlier search of many sites, shapes and spins, in r²SCAN and HSE06. Its relaxation is in the meta-GGA r²SCAN, as a closed shell. That state's bonds, charges and core levels are used to choose at most three atoms, within 5.5 Å of the defect. On that structure, r²SCAN, the screened hybrid HSE06 and the GGA PBEsol give each one's binding energy as the difference of two total energies (ΔSCF), without and with a whole core hole. Its electron leaves the cell, the valence electrons relax, and the atoms and the other core electrons are held. The hole has no spin, and there is no spin–orbit coupling. Such an energy holds a constant of the PAW file, so only its shift is given, from a reference in the same supercell. Our own code aligns each cell with the perfect one by its far atoms' core levels, and takes out the potential of a charged defect's images, as Kumagai and Oba's point charges (Phys. Rev. B 89, 195205) in the crystal's calculated static permittivity. Bader charges are from critic2, with the smooth valence density summed in the whole density's basins, so they can differ from all-electron ones. The warm-ups start from neutral atoms' density, which in a charged cell draws a harmless warning from VASP's mixer (BRMIX).", "definitions": "A positive shift is to a higher binding energy. It's that between two peaks of one sample, with one Fermi level, in the limit of few defects. A defect that moves the Fermi level also moves all the peaks together, which isn't counted. A charged defect's own potential is counted, with no screening by free carriers or by a nearby defect of the other sign. The initial-state part is from the Kohn–Sham core level in the ground state, and the screening part is the rest, which is negative where the electrons screen the hole better than at the reference. The final state is the one that an SCF with a closed shell reached, and there are no satellites, widths or intensities. Few atoms lie beside a dilute defect, so a shift doesn't show that its peak could be seen. A small v is a vacancy.", "lab_check": "This method missed its lab check, whose mark was a mean miss of 25%. On 36 shifts of a host's atom with one or two known bonds changed, r²SCAN's mean miss was 0.63 eV, or 56% of the measured shifts' mean size (59% in HSE06 and 52% in PBEsol). Of the 34 that were measured at 0.3 eV or more, it gave 33 the right sign and 1 almost no shift, but it gave the smaller shift of Si–H in silicon the wrong sign. All are lines of O, C, Si, Ge or As, so no metal's line was checked, and none was measured at a lone defect in a bulk crystal. They are of the same bond at a surface, at an interface or in a film, where its strain, screening and charge differ. Our shift was too large in 13 of the 14 where our defect was charged (mostly O–H), and too small in 15 of the 22 where it was neutral. On 6 shifts between two forms of a guest, mostly in heavily doped or implanted samples, r²SCAN's mean miss was 2.55 eV (89%), with every sign right. Most of that miss is from two shifts in SiO₂ between forms of opposite charge, which it made about 2.5 times too large.", "known_error": "In our tests in r²SCAN, a cell about twice as large moved 35 shifts at 16 charged defects by a mean 0.02 eV (1.5% of their mean size) and at most 0.08, and 12 shifts at 6 neutral ones by a mean 0.04 eV (6%) and at most 0.15, at a deep defect in silicon. A cutoff of 600 eV with harder PAW files for the light elements moved 20 shifts by a mean 0.01 eV (0.7%). Like atoms' core levels in the perfect cells differ by up to 0.04 eV, and mostly by under 0.01, so a shift of under 0.1 eV means little. Searching 61 defects again, with three times the random moves, found a lower state at 7 of their 183 stable charges (4%).", "notes": ["H has no core level.", "In the lab check, r²SCAN gave this defect's O with 1 H at 1.07 Å, 3 Ga at 1.93 to 2.12 Å and 1 O at 2.46 Å a 1s shift of +2.13 eV from the host's mean line."], "lines": [{"line": "O 1s", "atom": "O2", "which": "an O that is bonded to H, and is on or near a site of its own, 1.1 Å from the nearest part of the defect", "neighbours_in_r²SCAN": "1 H at 1.07 Å, 3 Ga at 1.93 to 2.12 Å and 1 O at 2.46 Å", "Bader_charge_in_r²SCAN_e": -1.32, "against": "the line of O on the same kind of site in the perfect crystal", "shift_eV": {"r²SCAN": 2.01, "HSE06": 2.03, "PBEsol": 1.88}, "shift_from_the_mean_line_of_all_its_sites_eV": {"r²SCAN": 2.13, "HSE06": 2.16, "PBEsol": 1.99}, "agreement_between_methods": "The three methods agree on the sign. They span 0.15 eV, or 8% of their mean size.", "parts_in_r²SCAN_eV": {"initial_state": 1.89, "screening": 0.12}, "alignment_and_images_included_in_r²SCAN_eV": 0.31, "reference_sites_in_r²SCAN": [{"share": 0.33, "neighbours": "4 Ga at 1.87 to 2.08 Å", "Bader_charge_e": -1.31, "shift_from_the_mean_eV": 0.1}, {"is_this_atom's": true, "share": 0.33, "neighbours": "3 Ga at 1.84 to 1.94 Å", "Bader_charge_e": -1.3, "shift_from_the_mean_eV": 0.12}, {"share": 0.33, "neighbours": "3 Ga at 1.84 to 1.94 Å", "Bader_charge_e": -1.3, "shift_from_the_mean_eV": -0.22}]}, {"line": "Ga 2p", "atom": "Ga5", "which": "of the Ga at and around the defect, the one with the largest initial-state shift, which is on or near a site of its own, 2.4 Å from the nearest part of the defect", "neighbours_in_r²SCAN": "4 O at 1.80 to 1.94 Å", "Bader_charge_in_r²SCAN_e": 1.91, "against": "the line of Ga on the same kind of site in the perfect crystal", "shift_eV": {"r²SCAN": 0.72, "HSE06": 0.74, "PBEsol": 0.68}, "shift_from_the_mean_line_of_all_its_sites_eV": {"r²SCAN": 0.77, "HSE06": 0.78, "PBEsol": 0.75}, "agreement_between_methods": "The three methods agree on the sign. They span 0.06 eV, or 8% of their mean size.", "parts_in_r²SCAN_eV": {"initial_state": 0.72, "screening": 0.0}, "alignment_and_images_included_in_r²SCAN_eV": 0.31, "reference_sites_in_r²SCAN": [{"is_this_atom's": true, "share": 0.5, "neighbours": "4 O at 1.84 to 1.87 Å", "Bader_charge_e": 1.91, "shift_from_the_mean_eV": 0.04}, {"share": 0.5, "neighbours": "6 O at 1.94 to 2.08 Å", "Bader_charge_e": 2.0, "shift_from_the_mean_eV": -0.04}]}], "structure_in_r²SCAN": {"shape": "One H lies between the sites, with 1 O at 1.07 Å.", "largest_force_eV_per_Å": 0.02, "triplet_above_the_closed_shell_at_this_structure_and_k_point_eV": 3.6, "nearest_and_most_shifted_atoms": {"columns": "atom, x, y and z (Å from the defect's middle), Bader charge (e), and initial-state shift (eV; Ga 2p and O 1s) from its own site in the perfect crystal, or for one of the defect's own atoms from its reference", "rows": ["H1 0.000 0.000 0.000 +0.65 –", "O2 0.186 0.000 -1.056 -1.32 +1.89", "O3 -0.251 0.001 1.369 -1.30 +1.13", "Ga4 -0.798 -1.591 -1.546 +1.91 +0.72", "Ga5 -0.803 1.590 -1.545 +1.91 +0.72", "Ga6 2.301 0.000 -0.893 +1.99 +0.60", "Ga7 0.728 -1.546 1.843 +1.90 +0.54", "Ga8 0.726 1.550 1.842 +1.90 +0.54", "O9 -2.057 -1.511 -0.190 -1.30 +0.39", "O10 -2.061 1.512 -0.189 -1.30 +0.39", "O11 2.030 1.499 0.506 -1.31 +0.39", "O12 2.031 -1.499 0.506 -1.31 +0.38", "Ga13 -2.275 0.001 1.224 +1.99 +0.50", "O14 0.264 3.039 -1.213 -1.29 +0.37", "O15 0.270 -3.040 -1.216 -1.29 +0.37", "O16 -0.296 -3.036 1.528 -1.29 +0.32"]}, "primitive_cell_Å": ["0.0000 3.0398 0.0000", "-1.3888 0.0000 5.6410", "6.1283 -1.5199 0.0022"], "supercell_matrix": [[-2, -2, -1], [-4, 1, 0], [1, -1, -2]], "nearest_image_Å": 12.6}, "run_times": ["r²SCAN relaxation in VASP, with core levels and a triplet's single point (171 atoms): 1,689 s on 16 vCPUs (AMD EPYC).", "r²SCAN relaxation of the perfect cell in VASP, with core levels (170 atoms): 1,010 s on 16 vCPUs (AMD EPYC).", "r²SCAN single point in VASP, and its Bader charges in critic2, 2 runs (170 to 171 atoms): 476 to 614 s each on 16 vCPUs (AMD EPYC, Intel Xeon).", "r²SCAN single points without a core hole and with each, in VASP, from a semilocal warm-up, 3 runs (170 to 171 atoms): 856 to 2,180 s each on 16 vCPUs (AMD EPYC).", "HSE06 single point without a core hole, in VASP, from a semilocal warm-up, 2 runs (170 to 171 atoms): 2,020 to 2,408 s each on 16 vCPUs (AMD EPYC).", "HSE06 single point with a core hole, in VASP, from a semilocal warm-up, 7 runs (170 to 171 atoms): 2,048 to 2,813 s each on 16 vCPUs (AMD EPYC, Intel Xeon).", "PBEsol single points without a core hole and with each, in VASP, from a semilocal warm-up, 3 runs (170 to 171 atoms): 679 to 818 s each on 16 vCPUs (AMD EPYC).", "PBEsol single point without a core hole, in VASP, from a semilocal warm-up (170 atoms): 371 s on 16 vCPUs (AMD EPYC)."]}